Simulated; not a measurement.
{"formula": "Tl2MnTeO6", "space_group": "P-31c", "property": "band gap", "method": {"name": "HSE06, without phonons or spin–orbit coupling, but for the values that name the coupling", "program": "dft", "known_error": "In our tests on 44 magnetic insulators of 3d metals, HSE06 missed the measured gap, mostly an edge of absorption, by 0.7 eV on average, and was usually too wide."}, "notes": ["Whether the gap is direct is judged in the zone of the magnetic cell, which is twice as large as the crystal's primitive cell and folds its bands.", "That is with the moments along c, and is only an estimate, since a magnet's band edges may be other states in the two methods.", "The remaining notes are on the crystal's structure and ground state.", "r²SCAN+U+rVV10 can choose the wrong magnetic order, or give one to a crystal that really has none."], "values": {"band_gap_eV": 1.63, "gap_type": "indirect", "least_direct_gap_eV": 2.02, "band_gap_with_spin_orbit_eV": 1.57, "sizes_of_the_largest_moments_within_atomic_spheres_μB": {"Mn": 2.64}}, "structure": {"cell": {"a": 5.101, "c": 14.402}, "sites": [["Tl", "4f", "1/3", "2/3", 0.5668], ["Mn", "2c", "1/3", "2/3", 0.25], ["Te", "2a", 0, 0, 0.25], ["O", "12i", 0.0484, 0.3369, 0.1757]], "relaxed_in": "r²SCAN+U+rVV10 (U = 1.7 eV on Mn)", "starting_structure": "a guess, made by putting other elements into another crystal's structure, and relaxing or resizing it with learned potentials"}, "ground_state": {"method": "r²SCAN+U+rVV10", "program": "dft", "energy_above_hull_meV_per_atom": 0, "band_gap_eV": 1.08, "band_gap_with_spin_orbit_eV": 1.02, "magnetic_order": "antiferromagnetic"}, "notes_on_the_results": {"notes": ["The gap with spin–orbit coupling is HSE06's, less the 0.06 eV that the coupling takes from the gap in r²SCAN+U+rVV10 on this structure."]}, "run_times": {"this_property": ["HSE06 single point with band energies (40 atoms, 18 k-points, bands at 7 k-points, spin-polarised): 3.4 min on 32 vCPUs (Intel Xeon)."]}}